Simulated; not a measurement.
{"formula": "Sc2ZnSi", "space_group": "P2_1/m", "property": "Bader charges", "method": {"name": "r²SCAN, with Bader's analysis of the density", "program": "our DFT code", "known_error": "In our tests on over 100 crystals, our DFT code's and VASP's mean charges of an element differed by 0.01 e in the median, and by about 0.3 e at most, in perchlorates, where our DFT code's match a calculation with all the electrons."}, "notes": ["A Bader charge is not an oxidation state: in a salt it's usually smaller, and in an alloy it also counts how the atoms share the space.", "Our own script averages the atoms' charges, and gives any maximum of the density on a bond between two like atoms of a non-metal or metalloid to those atoms.", "Electrons between the atoms, as in an electride, count as an atom's unless the density has a maximum there."], "caution": "The crystal's structure or ground state is in some doubt; see the notes after the results.", "structure": {"cell": {"a": 5.405, "b": 3.847, "c": 7.735, "beta": 109.2}, "sites": [["Sc", "2e", 0.2056, 0.25, 0.4267], ["Sc", "2e", 0.7168, 0.25, 0.9316], ["Zn", "2e", 0.6318, 0.25, 0.2886], ["Si", "2e", 0.1403, 0.25, 0.7885]], "relaxed_in": "r²SCAN", "starting_structure": "a calculated one from the Alexandria database"}, "values": {"mean_charges_e": {"Sc": 1.52, "Zn": -1.27, "Si": -1.76}, "mean_basin_volumes_Å3": {"Sc": 12.3, "Zn": 23.8, "Si": 27.4}}, "ground_state": {"method": "r²SCAN", "program": "our DFT code", "energy_above_hull_meV_per_atom": 65, "magnetic_order": "ferromagnetic", "kind_of_order_is_decided_in_this_method": false}, "notes_on_the_results": {"notes": ["The remaining notes are on the crystal's structure and ground state.", "The magnetic order is undecided, since the lowest states are too close to rank with confidence. DFT often gives a metal weak moments that the real one lacks, so this one's may not be real."]}, "run_times": {"this_property": ["Our DFT code, r²SCAN single point with Bader charges (8 atoms, 616 k-points, spin-polarised): 44 s on 16 vCPUs (AMD EPYC)."]}}